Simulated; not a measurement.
{"formula": "Ti2RuGe2", "space_group": "P4/mbm", "property": "Mössbauer parameters", "of": {"nucleus": "99Ru"}, "method": {"name": "r²SCAN", "program": "dft", "known_error": "In our tests its isomer shifts missed 11 measured ones by 0.06 mm/s on average, of a range of 1.9."}, "notes": ["The parameters are for atoms at rest. Velocities are for the γ ray of 89.4 keV. The coupling is eQVzz, for the excited level's tabulated quadrupole moment Q of +231 mb (Stone, IAEA, INDC(NDS)-0833, 2021).", "The isomer shift is against Ru metal, from the density at the nucleus by a straight line that is fitted to the measured shifts of 11 sites. Four of those are complex ions, which we calculated in salts of our own choice. We haven't compared this nucleus's calculated couplings with measured ones."], "structure": {"cell": {"a": 6.327, "c": 3.846}, "sites": [["Ti", "4g", 0.1677, 0.6677, 0], ["Ru", "2b", 0, 0, 0.5], ["Ge", "4h", 0.361, 0.861, 0.5]], "relaxed_in": "r²SCAN", "starting_structure": "a calculated one from the Alexandria database"}, "values": {"sites": {"Ru": {"isomer_shift_mm_per_s": -0.4, "quadrupole_coupling_mm_per_s": -0.16, "Vzz_1e21_V_per_m2": -2.04, "asymmetry": 0, "Vzz_axis": "along c"}}}, "ground_state": {"method": "r²SCAN", "program": "dft", "energy_above_hull_meV_per_atom": 83, "magnetic_order": "none"}, "notes_on_the_results": {"notes": ["By Löwdin's projections, Ru's d orbitals hold 7.47 electrons, and dxy + dx²−y² − (dxz + dyz)/2 − dz² is −0.23, with z along the axis of Vzz. These counts move charge from anions to cations, so they compare only between sites with like neighbours, and to about 0.03 electron. A positive imbalance makes Vzz more positive, but uneven p orbitals, which aren't counted, often outweigh it."]}, "run_times": {"this_property": ["r²SCAN single point with electric field gradients (10 atoms, 2,430 k-points): 14 s on 16 vCPUs (AMD EPYC).", "r²SCAN single point with electric field gradients (10 atoms, 1,176 k-points): 16 s on 4 vCPUs (AMD EPYC).", "r²SCAN single point (10 atoms, 576 k-points): 32 s on 4 vCPUs (Intel Xeon).", "Together these used 6.9 vCPU-minutes."]}}